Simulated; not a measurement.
{"formula": "CaLaPtGa", "space_group": "Amm2", "property": "relaxed structure and formation energy", "method": {"name": "r²SCAN", "program": "our DFT code", "known_error": "On alloys and other crystals with few anions or none in our tests, it missed measured formation enthalpies by 0.05 eV per atom and volumes by 1.5% on average. Its competing phases and elements may have used any of our builds. Put on one zero, their energies agreed within 0.13 meV per atom in nine of ten, but about one magnetic run in fifty ended in another state."}, "notes": ["A learned potential took the relaxation's first steps, and DFT finished it. No distortion of lower symmetry was looked for, except any that an order of spins or orbitals brings, so the crystal may be unstable against one.", "The values with spin–orbit coupling rest on a further run, with no atom moved. All the others leave it out. In our tests on six compounds, our DFT code and VASP differed by 0.01 eV per atom on average in the coupling's effect on the formation energy.", "The hull is built from a list of measured and predicted phases of these elements, in the same method. Most of those were relaxed by a learned potential and then loosely by DFT, which in a few left the potential's cell as it was.", "In our tests the cohesive energies of 22 transition metals missed by 0.4 eV per atom on average, and a compound carries its elements' errors in proportion.", "The states at the Fermi level are averaged over about 0.1 eV.", "Our list of phases has no other structure of this formula, so none was compared."], "structure": {"cell": {"a": 4.207, "b": 4.191, "c": 11.613}, "sites": [["Ca", "2a", 0, 0, 0], ["La", "2b", 0.5, 0, 0.2849], ["Pt", "2a", 0, 0, 0.7149], ["Ga", "2b", 0.5, 0, 0.5742]], "relaxed_in": "r²SCAN", "before_relaxation": {"source": "a calculated one from the Alexandria database", "space_group": "Amm2", "cell": {"a": 4.266, "b": 4.161, "c": 11.618}, "sites": [["Ca", "2a", 0, 0, 0], ["La", "2b", 0.5, 0, 0.2861], ["Pt", "2a", 0, 0, 0.7173], ["Ga", "2b", 0.5, 0, 0.5743]]}}, "values": {"formation_energy_eV_per_atom": -0.865, "energy_above_hull_meV_per_atom": 70, "cohesive_energy_eV_per_atom": 4.5, "band_gap_eV": 0.0, "states_at_fermi_level_per_eV_per_atom": 0.73, "unenhanced_sommerfeld_coefficient_mJ_per_K2_per_mol_of_atoms": 1.71, "density_g_per_cm3": 7.2, "volume_Å3_per_atom": 25.59, "magnetic_order": "none", "formation_energy_with_spin_orbit_eV_per_atom": -0.853, "band_gap_with_spin_orbit_eV": 0.0, "states_at_fermi_level_with_spin_orbit_per_eV_per_atom": 0.74, "dimensions_of_bonding": 3, "is_polar": true, "nearest_neighbours_Å": {"Pt–Ga": 2.66, "La–Pt": 3.08, "Ca–Ga": 3.09}, "neighbours": {"Ca": "4 Ga at 3.09 Å, 3 Pt (2 at 3.26 and 1 at 3.31 Å) and 6 La (4 at 3.88 and 2 at 3.92 Å)", "La": "4 Pt at 3.08 Å, 3 Ga (2 at 3.22 and 1 at 3.36 Å) and 6 Ca (4 at 3.88 and 2 at 3.92 Å)", "Pt": "2 Ga at 2.66 Å (104° apart), 4 La at 3.08 Å and 3 Ca (2 at 3.26 and 1 at 3.31 Å)", "Ga": "2 Pt at 2.66 Å (104° apart), 4 Ca at 3.09 Å and 3 La (2 at 3.22 and 1 at 3.36 Å)"}, "lowest_mixture_of_other_formulas": [{"formula": "LaGa2", "space_group": "P6/mmm", "share_of_atoms": 0.344, "formation_energy_eV_per_atom": -0.819, "structure_is_from": "the Materials Project"}, {"formula": "Ca7Pt3", "space_group": "Pnma", "share_of_atoms": 0.312, "formation_energy_eV_per_atom": -0.769, "structure_is_by_analogy": true}, {"formula": "LaPt", "space_group": "Cmcm", "share_of_atoms": 0.271, "formation_energy_eV_per_atom": -1.273, "structure_is_from": "the Materials Project"}, {"formula": "Ca3Pt2Ga2", "space_group": "Pbcm", "share_of_atoms": 0.073, "formation_energy_eV_per_atom": -0.936, "structure_is_from": "the Materials Project"}], "energy_above_that_mixture_meV_per_atom": 70}, "notes_on_the_results": {"notes": ["The formation energy is relative to fcc Ca, double hcp La, fcc Pt and α-Ga.", "No lower state came from starting with parallel spins."]}, "run_times": {"relaxation_and_ground_state": ["The learned potential PET-MAD, first guess at the structure, which DFT may not use (4 atoms): 12 s on 4 vCPUs (AMD EPYC).", "Our DFT code, r²SCAN single point, 4 runs (4 atoms): from 7 s (288 k-points, light settings) to 25 s (288 k-points, spin-polarised, light settings) on 4 vCPUs (AMD EPYC), summing to 58 s.", "Our DFT code, r²SCAN relaxation (4 atoms, 420 k-points, 7 steps): 24 s on 4 vCPUs (AMD EPYC).", "Our DFT code, r²SCAN relaxation (4 atoms, 2,112 k-points, 6 steps): 27 s on 16 vCPUs (AMD EPYC).", "Our DFT code, r²SCAN single point with band energies (4 atoms, 480 k-points, bands at 358 k-points): 37 s on 4 vCPUs (AMD EPYC).", "Our DFT code, r²SCAN single point with density of states (4 atoms, 1,500 k-points): 24 s on 4 vCPUs (AMD EPYC).", "Our DFT code, r²SCAN+SOC single point with density of states (4 atoms, 1,500 k-points): 26 s on 16 vCPUs (AMD EPYC).", "Together these used 24 vCPU-minutes."]}}